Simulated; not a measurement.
{"formula": "Na3BP2", "space_group": "P2_1/c", "property": "point defect", "of": {"defect": "Be on B's site"}, "method": {"name": "HSE06 supercell at one k-point, with the atoms held where r²SCAN left them after a search in PBEsol, and corrected for its size", "program": "VASP 6.6.1, with our DFT code for the band gap and the permittivities, and pydefect 0.10.1 for the correction", "known_error": "Only two deep acceptors' levels were checked, which were 0.06 and 0.13 eV deeper than measured; it binds localised holes less deeply than our study in r²SCAN, by up to 2 eV in the widest gaps."}, "notes": ["Charges from +1 to −1 were calculated, in a supercell of 72 atoms whose images lie 11.6 Å apart. There, at one mean-value k-point, away from Γ, VASP relaxed eight defect structures with PBEsol, and then, with r²SCAN, the best at each charge that the defect held. A relaxation stops, often at its first step in the second functional, once it is predicted to gain under 4 meV more in the first or 8 meV in the second, and that gain is counted. One that runs out of steps may have up to 50 meV left. The size correction (after Kumagai and Oba) uses a static permittivity of 7.0 to 12.3 by axis.", "Only the nearest neighbours are listed, so longer bonds may be left out.", "The remaining notes are on the crystal's structure and ground state.", "The gap in r²SCAN is typically 20 to 30% too narrow, by our tests."], "caution": "Some of these results are doubtful; see the notes after them.", "structure": {"cell": {"a": 6.97, "b": 9.227, "c": 9.112, "beta": 110.91}, "sites": [["Na", "4e", 0.2226, 0.0258, 0.3898], ["Na", "4e", 0.2417, 0.0676, 0.9761], ["Na", "4e", 0.2628, 0.7144, 0.1823], ["B", "4e", 0.226, 0.1715, 0.6821], ["P", "4e", 0.002, 0.7241, 0.3644], ["P", "4e", 0.4475, 0.0605, 0.732]], "relaxed_in": "r²SCAN", "starting_structure": "a measured one from the Crystallography Open Database"}, "values": {"host_band_gap_eV": 2.61, "stable_charges": [0, -1], "further_charges_may_be_stable": true, "transition_levels": [{"charges": "0/-1", "above_valence_band_eV": null, "below_conduction_band_eV": null}]}, "ground_state": {"method": "r²SCAN", "program": "our DFT code", "energy_above_hull_meV_per_atom": 6, "magnetic_order": "none"}, "notes_on_the_results": {"notes": ["VASP then ran HSE06 on three of the defect's structures and on the perfect cell, with the atoms held. Those are the states that were stable in r²SCAN or might become so, and the hybrid hasn't tested any other charge. The valence-band top is the perfect cell's highest level, moved by r²SCAN's step from its k-point to the true top, and the gap of 2.6 eV is HSE06's by our DFT code.", "As the Fermi level rises through the gap, the defect's charge goes from 0 to −1. (0/−1) isn't settled: at a charge of 0, the study in r²SCAN, with self-interaction taken out, traps its hole, and the hybrid binds it less than that study does, and by under 0.6 eV if at all, on a structure from that study. It isn't known whether the defect can turn positive.", "Counting from the valence-band top, the study from r²SCAN's energies, in the same gap, has (0/−1) at 0.73 eV. That study's energy at a charge of 0 isn't plain r²SCAN's, whose self-interaction tends to spread a carrier. The trapped hole's energy is taken from its orbital, as calculated in the same structure without that carrier.", "At a charge of −1, it has 2 P at 1.95 Å, where B had 2 P at 1.77 Å.", "With self-interaction taken out, the study in r²SCAN traps a hole 0.73 eV from the valence-band top, at a charge of 0. Methods can differ by half an eV or more on such a carrier, even on one structure.", "These further numbers aren't settled. A state at a charge of 0 isn't counted, since a carrier is bound less than in r²SCAN with its self-interaction taken out. If it is counted, then by HSE06's own states, at 0 and −1, (0/−1) lies 0.33 eV above the valence-band top.", "No starting structure put a second hole into the first one's distortion, so a state with two may lie lower than any here, which would deepen its level or add one.", "HSE06 often makes so wide a gap too narrow, by a few tenths of an eV or, in the widest, by over 2 eV, so levels may lie further from one edge or both than is given, and one just inside the true gap may be missed.", "The remaining notes are on the crystal's structure and ground state.", "An estimate puts this formula's other structure higher. It rests on a stored DFT result in our DFT code's r²SCAN+rVV10, shifted by a fit to the scale of our DFT code's r²SCAN. Only the shift depends on a structure that a learned potential relaxed."]}, "run_times": {"this_property": ["Our DFT code, r²SCAN single point (24 atoms, 20 k-points): 23 s on 4 vCPUs (AMD EPYC 7R43).", "Our DFT code, HSE06 single point with band energies (24 atoms, 20 k-points, bands at 4 k-points): 3.0 min on 32 vCPUs (Intel Xeon).", "Our DFT code, r²SCAN single point with band energies (24 atoms, 40 k-points, bands at 4 k-points): 9 s on 16 vCPUs (AMD EPYC).", "Our DFT code, r²SCAN DFPT Γ-point phonons, permittivity and Born charges with their ground state (24 atoms, 24 k-points, further k-points of its own for the field's response): 60 s on 16 vCPUs (AMD EPYC).", "pydefect, finite-size charge corrections, 14 runs: 2 to 4 s each on 4 vCPUs (AMD EPYC), summing to 33 s.", "Its runs, timed or not, include those on the perfect crystal, and the semilocal search for the defect's structures."]}}